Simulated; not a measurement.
{"series": "on α-cristobalite SiO₂(101) with 4.9 single silanols per nm²: first Cu(hfac)₂ binds at O–H and loses hfac as Hhfac; and in this step HY replaces the grafted group's hfac with Y, releasing Hhfac", "what_changes": "the molecule HY", "about": "These values are gathered from the members' own records, and the series may have further members that aren't given here. A pair of members is compared in the methods that have both. The methods disagree on it if two put it in opposite orders, each by more than any stated margin, and it's otherwise too close to tell if one is within that margin. Signs are counted likewise. A percentage is null where the mean size is within the margin. Agreement between methods doesn't show that they're right.", "quantities": [{"quantity": "the barrier from the lowest earlier minimum on the surface to the saddle, in eV", "methods_and_checks": [{"for": ["HCOOH", "H₂", "H₂O"], "about": "Plane-wave PAW DFT on slabs in the DFT code, with no zero-point terms. A learned potential proposed the structures, r²SCAN+rVV10 converged them, and any other method is a single point on those. This sort of step missed our check against measurements. Against 4 measured apparent activation energies, of silanes with silica's OH and of water with Al–CH₃, with zero-point terms added, r²SCAN+rVV10 was off by 0.27 eV on average (31% of their mean size), and too low in 2. On the same structures the error was 0.26 eV (30%) in HSE06-D3(BJ), 0.28 eV (33%) in rev-vdW-DF2, 0.48 eV (56%) in RPBE. Of 5 differences over 0.3 eV between those cases, r²SCAN+rVV10 had the right sign in 3, and was off by 0.45 eV (55%) on average. One reference was measured in supercritical CO₂, and one is our slope through two measured rates. No barrier of a metal precursor, or on a nitride, was checked. As a rough test of energies, one molecule's ligand exchanges in r²SCAN+rVV10 released this share of a whole cycle's measured heat, which includes the film's condensation: 72% for Al₂O₃. RPBE has no dispersion term, so can put a state that dispersion binds, as it does a large adsorbed molecule, far too high. The methods' agreement is therefore also counted without it."}, {"for": ["N₂H₄"], "about": "Plane-wave PAW DFT on slabs in the DFT code, with no zero-point terms. A learned potential proposed the structures, r²SCAN+rVV10 converged them, and any other method is a single point on those. This sort of step missed our check against measurements. Against 4 measured apparent activation energies, of silanes with silica's OH and of water with Al–CH₃, with zero-point terms added, r²SCAN+rVV10 was off by 0.27 eV on average (31% of their mean size), and too low in 2. On the same structures the error was 0.26 eV (30%) in HSE06-D3(BJ), 0.28 eV (33%) in rev-vdW-DF2, 0.48 eV (56%) in RPBE. Of 5 differences over 0.3 eV between those cases, r²SCAN+rVV10 had the right sign in 3, and was off by 0.45 eV (55%) on average. One reference was measured in supercritical CO₂, and one is our slope through two measured rates. No barrier of a metal precursor, or on a nitride, was checked. As a rough test of energies, one molecule's ligand exchanges in r²SCAN+rVV10 released this share of a whole cycle's measured heat, which includes the film's condensation: 72% for Al₂O₃. RPBE has no dispersion term, so can put a state that dispersion binds, as it does a large adsorbed molecule, far too high. The methods' agreement is therefore also counted without it. A value “on a cluster” is a hybrid's on the slab, corrected to the named method on a cluster that is cut from it, and so isn't independent of that hybrid's."}], "members": [{"member": "HCOOH", "note": "Its own record lists a doubt. Its saddle is very loose, or another motion's.", "r²SCAN+rVV10": 1.17, "HSE06-D3(BJ)": 1.09, "rev-vdW-DF2": 1.08, "RPBE": 1.05, "ωB97M-V": 1.08}, {"member": "H₂", "r²SCAN+rVV10": 1.1, "HSE06-D3(BJ)": 1.11, "rev-vdW-DF2": 1.0, "RPBE": 1.06, "ωB97M-V": 1.31}, {"member": "H₂O", "note": "Its own record lists a doubt.", "r²SCAN+rVV10": 1.44, "HSE06-D3(BJ)": 1.39, "rev-vdW-DF2": 1.29, "RPBE": 1.32, "ωB97M-V": 1.51}, {"member": "N₂H₄", "r²SCAN+rVV10": 1.65, "HSE06-D3(BJ)": 1.87, "rev-vdW-DF2": 1.28, "RPBE": 1.36, "ωB97M-V on a cluster": 2.18}], "agreement": {"margin": 0.03, "all methods but RPBE and ωB97M-V on a cluster": {"on_each_member's_sign": {"agree": 4, "disagree": 0}, "on_each_pair's_order": {"agree": 4, "disagree": 1, "too_close_to_tell": 1}}, "all methods": {"on_each_member's_sign": {"agree": 4, "disagree": 0}, "on_each_pair's_order": {"agree": 4, "disagree": 1, "too_close_to_tell": 1}}, "HSE06-D3(BJ) against r²SCAN+rVV10": {"on_each_member's_sign": {"agree": 4, "disagree": 0}, "on_each_pair's_order": {"agree": 5, "disagree": 0, "too_close_to_tell": 1}, "mean_difference": 0.025, "mean_absolute_difference_as_percent_of_the_mean_size": 6.7, "mean_absolute_difference_in_changes_between_members_as_percent_of_their_mean_size": 50.0}, "rev-vdW-DF2 against r²SCAN+rVV10": {"on_each_member's_sign": {"agree": 4, "disagree": 0}, "on_each_pair's_order": {"agree": 5, "disagree": 0, "too_close_to_tell": 1}, "mean_difference": -0.177, "mean_absolute_difference_as_percent_of_the_mean_size": 13.2, "mean_absolute_difference_in_changes_between_members_as_percent_of_their_mean_size": 46.4}, "ωB97M-V against r²SCAN+rVV10": {"on_each_member's_sign": {"agree": 3, "disagree": 0}, "on_each_pair's_order": {"agree": 2, "disagree": 1}, "mean_difference": 0.0633, "mean_absolute_difference_as_percent_of_the_mean_size": 10.0, "mean_absolute_difference_in_changes_between_members_as_percent_of_their_mean_size": 88.2}, "RPBE against r²SCAN+rVV10": {"on_each_member's_sign": {"agree": 4, "disagree": 0}, "on_each_pair's_order": {"agree": 5, "disagree": 0, "too_close_to_tell": 1}, "mean_difference": -0.142, "mean_absolute_difference_as_percent_of_the_mean_size": 10.6, "mean_absolute_difference_in_changes_between_members_as_percent_of_their_mean_size": 39.1}}}, {"quantity": "the largest rise on the whole way from the reactants to the products, any desorption included, in eV", "methods_and_checks": [{"for": ["HCOOH", "H₂", "H₂O"], "about": "Plane-wave PAW DFT on slabs in the DFT code, with no zero-point terms. A learned potential proposed the structures, r²SCAN+rVV10 converged them, and any other method is a single point on those. This sort of step missed our check against measurements. Against 4 measured apparent activation energies, of silanes with silica's OH and of water with Al–CH₃, with zero-point terms added, r²SCAN+rVV10 was off by 0.27 eV on average (31% of their mean size), and too low in 2. On the same structures the error was 0.26 eV (30%) in HSE06-D3(BJ), 0.28 eV (33%) in rev-vdW-DF2, 0.48 eV (56%) in RPBE. Of 5 differences over 0.3 eV between those cases, r²SCAN+rVV10 had the right sign in 3, and was off by 0.45 eV (55%) on average. One reference was measured in supercritical CO₂, and one is our slope through two measured rates. No barrier of a metal precursor, or on a nitride, was checked. As a rough test of energies, one molecule's ligand exchanges in r²SCAN+rVV10 released this share of a whole cycle's measured heat, which includes the film's condensation: 72% for Al₂O₃. RPBE has no dispersion term, so can put a state that dispersion binds, as it does a large adsorbed molecule, far too high. The methods' agreement is therefore also counted without it."}, {"for": ["N₂H₄"], "about": "Plane-wave PAW DFT on slabs in the DFT code, with no zero-point terms. A learned potential proposed the structures, r²SCAN+rVV10 converged them, and any other method is a single point on those. This sort of step missed our check against measurements. Against 4 measured apparent activation energies, of silanes with silica's OH and of water with Al–CH₃, with zero-point terms added, r²SCAN+rVV10 was off by 0.27 eV on average (31% of their mean size), and too low in 2. On the same structures the error was 0.26 eV (30%) in HSE06-D3(BJ), 0.28 eV (33%) in rev-vdW-DF2, 0.48 eV (56%) in RPBE. Of 5 differences over 0.3 eV between those cases, r²SCAN+rVV10 had the right sign in 3, and was off by 0.45 eV (55%) on average. One reference was measured in supercritical CO₂, and one is our slope through two measured rates. No barrier of a metal precursor, or on a nitride, was checked. As a rough test of energies, one molecule's ligand exchanges in r²SCAN+rVV10 released this share of a whole cycle's measured heat, which includes the film's condensation: 72% for Al₂O₃. RPBE has no dispersion term, so can put a state that dispersion binds, as it does a large adsorbed molecule, far too high. The methods' agreement is therefore also counted without it. A value “on a cluster” is a hybrid's on the slab, corrected to the named method on a cluster that is cut from it, and so isn't independent of that hybrid's."}], "members": [{"member": "HCOOH", "note": "Its own record lists a doubt.", "r²SCAN+rVV10": 2.19, "HSE06-D3(BJ)": 1.96, "rev-vdW-DF2": 1.81, "RPBE": 1.07, "ωB97M-V": 2.08}, {"member": "H₂", "r²SCAN+rVV10": 1.78, "HSE06-D3(BJ)": 1.57, "rev-vdW-DF2": 1.41, "RPBE": 1.14, "ωB97M-V": 1.67}, {"member": "H₂O", "note": "Its own record lists a doubt.", "r²SCAN+rVV10": 2.0, "HSE06-D3(BJ)": 1.84, "rev-vdW-DF2": 1.63, "RPBE": 1.32, "ωB97M-V": 1.97}, {"member": "N₂H₄", "r²SCAN+rVV10": 2.01, "HSE06-D3(BJ)": 1.92, "rev-vdW-DF2": 1.38, "RPBE": 1.36, "ωB97M-V on a cluster": 2.18}], "agreement": {"margin": 0.03, "all methods but RPBE and ωB97M-V on a cluster": {"on_each_member's_sign": {"agree": 4, "disagree": 0}, "on_each_pair's_order": {"agree": 4, "disagree": 1, "too_close_to_tell": 1}}, "all methods": {"on_each_member's_sign": {"agree": 4, "disagree": 0}, "on_each_pair's_order": {"agree": 1, "disagree": 4, "too_close_to_tell": 1}}, "HSE06-D3(BJ) against r²SCAN+rVV10": {"on_each_member's_sign": {"agree": 4, "disagree": 0}, "on_each_pair's_order": {"agree": 5, "disagree": 0, "too_close_to_tell": 1}, "mean_difference": -0.172, "mean_absolute_difference_as_percent_of_the_mean_size": 8.6, "mean_absolute_difference_in_changes_between_members_as_percent_of_their_mean_size": 37.9}, "rev-vdW-DF2 against r²SCAN+rVV10": {"on_each_member's_sign": {"agree": 4, "disagree": 0}, "on_each_pair's_order": {"agree": 4, "disagree": 0, "too_close_to_tell": 2}, "mean_difference": -0.438, "mean_absolute_difference_as_percent_of_the_mean_size": 21.9, "mean_absolute_difference_in_changes_between_members_as_percent_of_their_mean_size": 63.7}, "ωB97M-V against r²SCAN+rVV10": {"on_each_member's_sign": {"agree": 3, "disagree": 0}, "on_each_pair's_order": {"agree": 3, "disagree": 0}, "mean_difference": -0.0833, "mean_absolute_difference_as_percent_of_the_mean_size": 4.2, "mean_absolute_difference_in_changes_between_members_as_percent_of_their_mean_size": 19.5}, "RPBE against r²SCAN+rVV10": {"on_each_member's_sign": {"agree": 4, "disagree": 0}, "on_each_pair's_order": {"agree": 2, "disagree": 3, "too_close_to_tell": 1}, "mean_difference": -0.772, "mean_absolute_difference_as_percent_of_the_mean_size": 38.7, "mean_absolute_difference_in_changes_between_members_as_percent_of_their_mean_size": 118.5}}}, {"quantity": "the saddle's energy from the gas, in eV", "methods_and_checks": [{"for": ["HCOOH", "H₂", "H₂O"], "about": "Plane-wave PAW DFT on slabs in the DFT code, with no zero-point terms. A learned potential proposed the structures, r²SCAN+rVV10 converged them, and any other method is a single point on those. This sort of step missed our check against measurements. Against 4 measured apparent activation energies, of silanes with silica's OH and of water with Al–CH₃, with zero-point terms added, r²SCAN+rVV10 was off by 0.27 eV on average (31% of their mean size), and too low in 2. On the same structures the error was 0.26 eV (30%) in HSE06-D3(BJ), 0.28 eV (33%) in rev-vdW-DF2, 0.48 eV (56%) in RPBE. Of 5 differences over 0.3 eV between those cases, r²SCAN+rVV10 had the right sign in 3, and was off by 0.45 eV (55%) on average. One reference was measured in supercritical CO₂, and one is our slope through two measured rates. No barrier of a metal precursor, or on a nitride, was checked. As a rough test of energies, one molecule's ligand exchanges in r²SCAN+rVV10 released this share of a whole cycle's measured heat, which includes the film's condensation: 72% for Al₂O₃. RPBE has no dispersion term, so can put a state that dispersion binds, as it does a large adsorbed molecule, far too high. The methods' agreement is therefore also counted without it."}, {"for": ["N₂H₄"], "about": "Plane-wave PAW DFT on slabs in the DFT code, with no zero-point terms. A learned potential proposed the structures, r²SCAN+rVV10 converged them, and any other method is a single point on those. This sort of step missed our check against measurements. Against 4 measured apparent activation energies, of silanes with silica's OH and of water with Al–CH₃, with zero-point terms added, r²SCAN+rVV10 was off by 0.27 eV on average (31% of their mean size), and too low in 2. On the same structures the error was 0.26 eV (30%) in HSE06-D3(BJ), 0.28 eV (33%) in rev-vdW-DF2, 0.48 eV (56%) in RPBE. Of 5 differences over 0.3 eV between those cases, r²SCAN+rVV10 had the right sign in 3, and was off by 0.45 eV (55%) on average. One reference was measured in supercritical CO₂, and one is our slope through two measured rates. No barrier of a metal precursor, or on a nitride, was checked. As a rough test of energies, one molecule's ligand exchanges in r²SCAN+rVV10 released this share of a whole cycle's measured heat, which includes the film's condensation: 72% for Al₂O₃. RPBE has no dispersion term, so can put a state that dispersion binds, as it does a large adsorbed molecule, far too high. The methods' agreement is therefore also counted without it. A value “on a cluster” is a hybrid's on the slab, corrected to the named method on a cluster that is cut from it, and so isn't independent of that hybrid's."}], "members": [{"member": "HCOOH", "note": "Its own record lists a doubt. Its saddle is very loose, or another motion's.", "r²SCAN+rVV10": -0.12, "HSE06-D3(BJ)": -0.07, "rev-vdW-DF2": 0.09, "RPBE": 0.93, "ωB97M-V": -0.12}, {"member": "H₂", "r²SCAN+rVV10": 0.88, "HSE06-D3(BJ)": 0.91, "rev-vdW-DF2": 0.91, "RPBE": 1.14, "ωB97M-V": 1.06}, {"member": "H₂O", "note": "Its own record lists a doubt.", "r²SCAN+rVV10": 0.38, "HSE06-D3(BJ)": 0.4, "rev-vdW-DF2": 0.48, "RPBE": 0.9, "ωB97M-V": 0.48}, {"member": "N₂H₄", "r²SCAN+rVV10": 0.01, "HSE06-D3(BJ)": 0.32, "rev-vdW-DF2": -0.17, "RPBE": 0.59, "ωB97M-V on a cluster": 0.58}], "agreement": {"margin": 0.03, "all methods but RPBE and ωB97M-V on a cluster": {"on_each_member's_sign": {"agree": 2, "disagree": 2}, "on_each_pair's_order": {"agree": 5, "disagree": 1}}, "all methods": {"on_each_member's_sign": {"agree": 2, "disagree": 2}, "on_each_pair's_order": {"agree": 4, "disagree": 1, "too_close_to_tell": 1}}, "HSE06-D3(BJ) against r²SCAN+rVV10": {"on_each_member's_sign": {"agree": 3, "disagree": 0, "too_close_to_tell": 1}, "on_each_pair's_order": {"agree": 6, "disagree": 0}, "mean_difference": 0.103, "mean_absolute_difference_as_percent_of_the_mean_size": 29.5, "mean_absolute_difference_in_changes_between_members_as_percent_of_their_mean_size": 26.4}, "rev-vdW-DF2 against r²SCAN+rVV10": {"on_each_member's_sign": {"agree": 2, "disagree": 1, "too_close_to_tell": 1}, "on_each_pair's_order": {"agree": 5, "disagree": 1}, "mean_difference": 0.04, "mean_absolute_difference_as_percent_of_the_mean_size": 37.4, "mean_absolute_difference_in_changes_between_members_as_percent_of_their_mean_size": 36.8}, "ωB97M-V against r²SCAN+rVV10": {"on_each_member's_sign": {"agree": 3, "disagree": 0}, "on_each_pair's_order": {"agree": 3, "disagree": 0}, "mean_difference": 0.0933, "mean_absolute_difference_as_percent_of_the_mean_size": 20.3, "mean_absolute_difference_in_changes_between_members_as_percent_of_their_mean_size": 18.0}, "RPBE against r²SCAN+rVV10": {"on_each_member's_sign": {"agree": 2, "disagree": 1, "too_close_to_tell": 1}, "on_each_pair's_order": {"agree": 4, "disagree": 1, "too_close_to_tell": 1}, "mean_difference": 0.603, "mean_absolute_difference_as_percent_of_the_mean_size": 173.4, "mean_absolute_difference_in_changes_between_members_as_percent_of_their_mean_size": 72.1}}}, {"quantity": "the adsorption energy, in eV", "methods_and_checks": [{"for": ["HCOOH", "H₂", "H₂O"], "about": "Plane-wave PAW DFT on slabs in the DFT code, with no zero-point terms. A learned potential proposed the structures, r²SCAN+rVV10 converged them, and any other method is a single point on those. This sort of step missed our check against measurements. Against 4 measured apparent activation energies, of silanes with silica's OH and of water with Al–CH₃, with zero-point terms added, r²SCAN+rVV10 was off by 0.27 eV on average (31% of their mean size), and too low in 2. On the same structures the error was 0.26 eV (30%) in HSE06-D3(BJ), 0.28 eV (33%) in rev-vdW-DF2, 0.48 eV (56%) in RPBE. Of 5 differences over 0.3 eV between those cases, r²SCAN+rVV10 had the right sign in 3, and was off by 0.45 eV (55%) on average. One reference was measured in supercritical CO₂, and one is our slope through two measured rates. No barrier of a metal precursor, or on a nitride, was checked. As a rough test of energies, one molecule's ligand exchanges in r²SCAN+rVV10 released this share of a whole cycle's measured heat, which includes the film's condensation: 72% for Al₂O₃. RPBE has no dispersion term, so can put a state that dispersion binds, as it does a large adsorbed molecule, far too high. The methods' agreement is therefore also counted without it."}, {"for": ["N₂H₄"], "about": "Plane-wave PAW DFT on slabs in the DFT code, with no zero-point terms. A learned potential proposed the structures, r²SCAN+rVV10 converged them, and any other method is a single point on those. This sort of step missed our check against measurements. Against 4 measured apparent activation energies, of silanes with silica's OH and of water with Al–CH₃, with zero-point terms added, r²SCAN+rVV10 was off by 0.27 eV on average (31% of their mean size), and too low in 2. On the same structures the error was 0.26 eV (30%) in HSE06-D3(BJ), 0.28 eV (33%) in rev-vdW-DF2, 0.48 eV (56%) in RPBE. Of 5 differences over 0.3 eV between those cases, r²SCAN+rVV10 had the right sign in 3, and was off by 0.45 eV (55%) on average. One reference was measured in supercritical CO₂, and one is our slope through two measured rates. No barrier of a metal precursor, or on a nitride, was checked. As a rough test of energies, one molecule's ligand exchanges in r²SCAN+rVV10 released this share of a whole cycle's measured heat, which includes the film's condensation: 72% for Al₂O₃. RPBE has no dispersion term, so can put a state that dispersion binds, as it does a large adsorbed molecule, far too high. The methods' agreement is therefore also counted without it. A value “on a cluster” is a hybrid's on the slab, corrected to the named method on a cluster that is cut from it, and so isn't independent of that hybrid's."}], "members": [{"member": "HCOOH", "note": "Its own record lists a doubt.", "r²SCAN+rVV10": -1.29, "HSE06-D3(BJ)": -1.15, "rev-vdW-DF2": -0.99, "RPBE": -0.13, "ωB97M-V": -1.2}, {"member": "H₂", "r²SCAN+rVV10": -0.22, "HSE06-D3(BJ)": -0.2, "rev-vdW-DF2": -0.09, "RPBE": 0.08, "ωB97M-V": -0.25}, {"member": "H₂O", "note": "Its own record lists a doubt.", "r²SCAN+rVV10": -1.06, "HSE06-D3(BJ)": -0.99, "rev-vdW-DF2": -0.81, "RPBE": -0.43, "ωB97M-V": -1.03}, {"member": "N₂H₄", "r²SCAN+rVV10": -1.65, "HSE06-D3(BJ)": -1.55, "rev-vdW-DF2": -1.45, "RPBE": -0.77, "ωB97M-V on a cluster": -1.6}], "agreement": {"margin": 0.03, "all methods but RPBE and ωB97M-V on a cluster": {"on_each_member's_sign": {"agree": 4, "disagree": 0}, "on_each_pair's_order": {"agree": 6, "disagree": 0}}, "all methods": {"on_each_member's_sign": {"agree": 3, "disagree": 1}, "on_each_pair's_order": {"agree": 5, "disagree": 1}}, "HSE06-D3(BJ) against r²SCAN+rVV10": {"on_each_member's_sign": {"agree": 4, "disagree": 0}, "on_each_pair's_order": {"agree": 6, "disagree": 0}, "mean_difference": 0.0825, "mean_absolute_difference_as_percent_of_the_mean_size": 7.8, "mean_absolute_difference_in_changes_between_members_as_percent_of_their_mean_size": 8.6}, "rev-vdW-DF2 against r²SCAN+rVV10": {"on_each_member's_sign": {"agree": 4, "disagree": 0}, "on_each_pair's_order": {"agree": 6, "disagree": 0}, "mean_difference": 0.22, "mean_absolute_difference_as_percent_of_the_mean_size": 20.9, "mean_absolute_difference_in_changes_between_members_as_percent_of_their_mean_size": 12.4}, "ωB97M-V against r²SCAN+rVV10": {"on_each_member's_sign": {"agree": 3, "disagree": 0}, "on_each_pair's_order": {"agree": 3, "disagree": 0}, "mean_difference": 0.03, "mean_absolute_difference_as_percent_of_the_mean_size": 5.8, "mean_absolute_difference_in_changes_between_members_as_percent_of_their_mean_size": 11.2}, "RPBE against r²SCAN+rVV10": {"on_each_member's_sign": {"agree": 3, "disagree": 1}, "on_each_pair's_order": {"agree": 5, "disagree": 1}, "mean_difference": 0.743, "mean_absolute_difference_as_percent_of_the_mean_size": 70.4, "mean_absolute_difference_in_changes_between_members_as_percent_of_their_mean_size": 62.6}}}, {"quantity": "the reaction energy, in eV", "methods_and_checks": [{"for": ["HCOOH", "H₂", "H₂O"], "about": "Plane-wave PAW DFT on slabs in the DFT code, with no zero-point terms. A learned potential proposed the structures, r²SCAN+rVV10 converged them, and any other method is a single point on those. This sort of step missed our check against measurements. Against 4 measured apparent activation energies, of silanes with silica's OH and of water with Al–CH₃, with zero-point terms added, r²SCAN+rVV10 was off by 0.27 eV on average (31% of their mean size), and too low in 2. On the same structures the error was 0.26 eV (30%) in HSE06-D3(BJ), 0.28 eV (33%) in rev-vdW-DF2, 0.48 eV (56%) in RPBE. Of 5 differences over 0.3 eV between those cases, r²SCAN+rVV10 had the right sign in 3, and was off by 0.45 eV (55%) on average. One reference was measured in supercritical CO₂, and one is our slope through two measured rates. No barrier of a metal precursor, or on a nitride, was checked. As a rough test of energies, one molecule's ligand exchanges in r²SCAN+rVV10 released this share of a whole cycle's measured heat, which includes the film's condensation: 72% for Al₂O₃. RPBE has no dispersion term, so can put a state that dispersion binds, as it does a large adsorbed molecule, far too high. The methods' agreement is therefore also counted without it."}, {"for": ["N₂H₄"], "about": "Plane-wave PAW DFT on slabs in the DFT code, with no zero-point terms. A learned potential proposed the structures, r²SCAN+rVV10 converged them, and any other method is a single point on those. This sort of step missed our check against measurements. Against 4 measured apparent activation energies, of silanes with silica's OH and of water with Al–CH₃, with zero-point terms added, r²SCAN+rVV10 was off by 0.27 eV on average (31% of their mean size), and too low in 2. On the same structures the error was 0.26 eV (30%) in HSE06-D3(BJ), 0.28 eV (33%) in rev-vdW-DF2, 0.48 eV (56%) in RPBE. Of 5 differences over 0.3 eV between those cases, r²SCAN+rVV10 had the right sign in 3, and was off by 0.45 eV (55%) on average. One reference was measured in supercritical CO₂, and one is our slope through two measured rates. No barrier of a metal precursor, or on a nitride, was checked. As a rough test of energies, one molecule's ligand exchanges in r²SCAN+rVV10 released this share of a whole cycle's measured heat, which includes the film's condensation: 72% for Al₂O₃. RPBE has no dispersion term, so can put a state that dispersion binds, as it does a large adsorbed molecule, far too high. The methods' agreement is therefore also counted without it. A value “on a cluster” is a hybrid's on the slab, corrected to the named method on a cluster that is cut from it, and so isn't independent of that hybrid's."}], "members": [{"member": "HCOOH", "note": "Its own record lists a doubt.", "r²SCAN+rVV10": 0.46, "HSE06-D3(BJ)": 0.43, "rev-vdW-DF2": 0.46, "RPBE": 0.15, "ωB97M-V": 0.44}, {"member": "H₂", "r²SCAN+rVV10": 1.55, "HSE06-D3(BJ)": 1.36, "rev-vdW-DF2": 1.32, "RPBE": 0.7, "ωB97M-V": 1.42}, {"member": "H₂O", "note": "Its own record lists a doubt.", "r²SCAN+rVV10": 0.94, "HSE06-D3(BJ)": 0.86, "rev-vdW-DF2": 0.82, "RPBE": 0.44, "ωB97M-V": 0.94}, {"member": "N₂H₄", "r²SCAN+rVV10": 0.27, "HSE06-D3(BJ)": 0.22, "rev-vdW-DF2": -0.16, "RPBE": -0.48}], "agreement": {"margin": 0.03, "all methods but RPBE": {"on_each_member's_sign": {"agree": 3, "disagree": 1}, "on_each_pair's_order": {"agree": 6, "disagree": 0}}, "all methods": {"on_each_member's_sign": {"agree": 3, "disagree": 1}, "on_each_pair's_order": {"agree": 6, "disagree": 0}}, "HSE06-D3(BJ) against r²SCAN+rVV10": {"on_each_member's_sign": {"agree": 4, "disagree": 0}, "on_each_pair's_order": {"agree": 6, "disagree": 0}, "mean_difference": -0.0875, "mean_absolute_difference_as_percent_of_the_mean_size": 10.9, "mean_absolute_difference_in_changes_between_members_as_percent_of_their_mean_size": 11.8}, "rev-vdW-DF2 against r²SCAN+rVV10": {"on_each_member's_sign": {"agree": 3, "disagree": 1}, "on_each_pair's_order": {"agree": 6, "disagree": 0}, "mean_difference": -0.195, "mean_absolute_difference_as_percent_of_the_mean_size": 24.2, "mean_absolute_difference_in_changes_between_members_as_percent_of_their_mean_size": 32.4}, "ωB97M-V against r²SCAN+rVV10": {"on_each_member's_sign": {"agree": 3, "disagree": 0}, "on_each_pair's_order": {"agree": 3, "disagree": 0}, "mean_difference": -0.05, "mean_absolute_difference_as_percent_of_the_mean_size": 5.1, "mean_absolute_difference_in_changes_between_members_as_percent_of_their_mean_size": 11.9}, "RPBE against r²SCAN+rVV10": {"on_each_member's_sign": {"agree": 3, "disagree": 1}, "on_each_pair's_order": {"agree": 6, "disagree": 0}, "mean_difference": -0.603, "mean_absolute_difference_as_percent_of_the_mean_size": 74.8, "mean_absolute_difference_in_changes_between_members_as_percent_of_their_mean_size": 43.3}}}]}